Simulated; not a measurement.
{"series": "the vacancy at site 102 in a stack of Si₀.₇₅Ge₀.₂₅ on Si(001), and in stacks of the same bonding, by the lattice in the plane", "what_changes": "the lattice in the plane", "about": "These values are gathered from the members' own records, and the series may have further members that aren't given here. A pair of members is compared in the methods that have both. The methods disagree on it if two put it in opposite orders, each by more than any stated margin, and it's otherwise too close to tell if one is within that margin. Signs are counted likewise. A percentage is null where the mean size is within the margin. Agreement between methods doesn't show that they're right.", "quantities": [{"quantity": "the level +2/+1, in eV over the valence edge that each member names", "methods_and_checks": ["Plane-wave PAW DFT, with waves that fade out about a cutoff of 510 eV and end at 561, the one k-point (¼, ¼, ¼) and 0.01 eV of Gaussian smearing. The meta-GGA r²SCAN and the screened hybrid HSE06 each relaxed all the atoms, at a fixed lattice. Each cell is a periodic stack of 200 to 350 atoms or so, and a charge's images are corrected for in a model of layered dielectrics. Each charge has the lowest form that a search found near that site with the charge kept at the defect. Where a level lies outside the stack's gap, one of its charges is only metastable, and may lie several eV over a form that gives its carrier to the bands. A layer's band edges are calculated apart, in the same functional on a k-mesh, and lined up by the potential at its inner atoms. They are the bulk material's, and lack a thin layer's confinement, though a monolayer's are those of the lone sheet. A crystal's have r²SCAN's shift from spin–orbit coupling, which nothing else has, and a glass's lie in the tails of its bands. Against 10 measured levels of dangling bonds at Si and SiC under SiO₂, HSE06 was 0.58 eV off on average (28% of the gap). That failed our check, as it did no better between like cases than predicting no change. On Si its +1/0 levels were on average 0.31 eV too low (28%), and its 0/−1 levels 0.13 eV too high (12%). On SiC those of a C adatom over a second-layer C, which may not be the measured centre, were 2.01 eV too high (62%). Against 46 measured levels of main-group defects in bulk crystals, placed in the middle of such stacks' channels, HSE06 gave a value for 43, and was 0.13 eV off on average (7% of the gap). That missed our marks, but beat predicting no change between like cases. Against 24 measured levels of transition metals placed likewise, HSE06 was 0.18 eV off on average (13% of the gap). That passed our check. Against 7 measured valence offsets of heterojunctions, HSE06 was 0.12 eV off on average (23% of their size). That missed our marks, but beat predicting no change between like cases. HSE06's isotropic hyperfine couplings were a median of 22% from 9 measured ones. That missed our marks, but beat predicting no change between like cases."], "members": [{"member": "silicon's: a vacancy of Si, 2.1 Å into the Si₀.₇₅Ge₀.₂₅ from interface 1, the (001) interface of Si₀.₇₅Ge₀.₂₅ under Si (at Si102, which was bonded to four Si), from the valence edge of Si₀.₇₅Ge₀.₂₅", "note": "In r²SCAN charge +2 lies 0.21 eV lower, by its relaxation alone, once the defect has moved to a site nearby, which isn't counted here. In r²SCAN charge +1 lies 0.19 eV lower, by its relaxation alone, once the defect has moved to a site nearby, which isn't counted here. In r²SCAN charge 0 lies 0.60 eV lower, by its relaxation alone, once the defect has moved to a site nearby, which isn't counted here.", "HSE06": -0.24, "HISS": -0.15, "TASK": -0.35, "r²SCAN": -0.28}, {"member": "the alloy's: a vacancy of Si, 2.1 Å into the Si₀.₇₅Ge₀.₂₅ from interface 1, the (001) interface of Si₀.₇₅Ge₀.₂₅ under Si (at Si102, which was bonded to four Si), from the valence edge of Si₀.₇₅Ge₀.₂₅", "note": "In r²SCAN charge +2 lies 0.23 eV lower, by its relaxation alone, once the defect has moved to a site nearby, which isn't counted here. In r²SCAN charge +1 lies 0.22 eV lower, by its relaxation alone, once the defect has moved to a site nearby, which isn't counted here. In r²SCAN charge 0 lies 0.20 eV lower, by its relaxation alone, once the defect has moved to a site nearby, which isn't counted here. In r²SCAN charge −1 lies 0.59 eV lower, by its relaxation alone, once the defect has moved to a site nearby, which isn't counted here.", "HSE06": -0.12, "HISS": -0.04, "TASK": -0.27, "r²SCAN": -0.21}], "agreement": {"margin": 0.05, "HISS against HSE06": {"on_each_member's_sign": {"agree": 1, "disagree": 0, "too_close_to_tell": 1}, "on_each_pair's_order": {"agree": 1, "disagree": 0}, "mean_difference": 0.085, "mean_absolute_difference_as_percent_of_the_mean_size": 47.2, "mean_absolute_difference_in_changes_between_members_as_percent_of_their_mean_size": 8.3}, "TASK against HSE06": {"on_each_member's_sign": {"agree": 2, "disagree": 0}, "on_each_pair's_order": {"agree": 1, "disagree": 0}, "mean_difference": -0.13, "mean_absolute_difference_as_percent_of_the_mean_size": 72.2, "mean_absolute_difference_in_changes_between_members_as_percent_of_their_mean_size": 33.3}, "r²SCAN against HSE06": {"on_each_member's_sign": {"agree": 2, "disagree": 0}, "on_each_pair's_order": {"agree": 1, "disagree": 0}, "mean_difference": -0.065, "mean_absolute_difference_as_percent_of_the_mean_size": 36.1, "mean_absolute_difference_in_changes_between_members_as_percent_of_their_mean_size": 41.7}}}, {"quantity": "the level +1/0, in eV over the valence edge that each member names", "methods_and_checks": ["Plane-wave PAW DFT, with waves that fade out about a cutoff of 510 eV and end at 561, the one k-point (¼, ¼, ¼) and 0.01 eV of Gaussian smearing. The meta-GGA r²SCAN and the screened hybrid HSE06 each relaxed all the atoms, at a fixed lattice. Each cell is a periodic stack of 200 to 350 atoms or so, and a charge's images are corrected for in a model of layered dielectrics. Each charge has the lowest form that a search found near that site with the charge kept at the defect. Where a level lies outside the stack's gap, one of its charges is only metastable, and may lie several eV over a form that gives its carrier to the bands. A layer's band edges are calculated apart, in the same functional on a k-mesh, and lined up by the potential at its inner atoms. They are the bulk material's, and lack a thin layer's confinement, though a monolayer's are those of the lone sheet. A crystal's have r²SCAN's shift from spin–orbit coupling, which nothing else has, and a glass's lie in the tails of its bands. Against 10 measured levels of dangling bonds at Si and SiC under SiO₂, HSE06 was 0.58 eV off on average (28% of the gap). That failed our check, as it did no better between like cases than predicting no change. On Si its +1/0 levels were on average 0.31 eV too low (28%), and its 0/−1 levels 0.13 eV too high (12%). On SiC those of a C adatom over a second-layer C, which may not be the measured centre, were 2.01 eV too high (62%). Against 46 measured levels of main-group defects in bulk crystals, placed in the middle of such stacks' channels, HSE06 gave a value for 43, and was 0.13 eV off on average (7% of the gap). That missed our marks, but beat predicting no change between like cases. Against 24 measured levels of transition metals placed likewise, HSE06 was 0.18 eV off on average (13% of the gap). That passed our check. Against 7 measured valence offsets of heterojunctions, HSE06 was 0.12 eV off on average (23% of their size). That missed our marks, but beat predicting no change between like cases. HSE06's isotropic hyperfine couplings were a median of 22% from 9 measured ones. That missed our marks, but beat predicting no change between like cases."], "members": [{"member": "silicon's: a vacancy of Si, 2.1 Å into the Si₀.₇₅Ge₀.₂₅ from interface 1, the (001) interface of Si₀.₇₅Ge₀.₂₅ under Si (at Si102, which was bonded to four Si), from the valence edge of Si₀.₇₅Ge₀.₂₅", "note": "In r²SCAN charge +2 lies 0.21 eV lower, by its relaxation alone, once the defect has moved to a site nearby, which isn't counted here. In r²SCAN charge +1 lies 0.19 eV lower, by its relaxation alone, once the defect has moved to a site nearby, which isn't counted here. In r²SCAN charge 0 lies 0.60 eV lower, by its relaxation alone, once the defect has moved to a site nearby, which isn't counted here.", "HSE06": -0.21, "HISS": 0.04, "TASK": -0.34, "r²SCAN": -0.25}, {"member": "the alloy's: a vacancy of Si, 2.1 Å into the Si₀.₇₅Ge₀.₂₅ from interface 1, the (001) interface of Si₀.₇₅Ge₀.₂₅ under Si (at Si102, which was bonded to four Si), from the valence edge of Si₀.₇₅Ge₀.₂₅", "note": "In r²SCAN charge +2 lies 0.23 eV lower, by its relaxation alone, once the defect has moved to a site nearby, which isn't counted here. In r²SCAN charge +1 lies 0.22 eV lower, by its relaxation alone, once the defect has moved to a site nearby, which isn't counted here. In r²SCAN charge 0 lies 0.20 eV lower, by its relaxation alone, once the defect has moved to a site nearby, which isn't counted here. In r²SCAN charge −1 lies 0.59 eV lower, by its relaxation alone, once the defect has moved to a site nearby, which isn't counted here.", "HSE06": 0.04, "HISS": 0.33, "TASK": -0.15, "r²SCAN": -0.07}], "agreement": {"margin": 0.05, "HISS against HSE06": {"on_each_member's_sign": {"agree": 0, "disagree": 0, "too_close_to_tell": 2}, "on_each_pair's_order": {"agree": 1, "disagree": 0}, "mean_difference": 0.27, "mean_absolute_difference_as_percent_of_the_mean_size": 216.0, "mean_absolute_difference_in_changes_between_members_as_percent_of_their_mean_size": 16.0}, "TASK against HSE06": {"on_each_member's_sign": {"agree": 1, "disagree": 0, "too_close_to_tell": 1}, "on_each_pair's_order": {"agree": 1, "disagree": 0}, "mean_difference": -0.16, "mean_absolute_difference_as_percent_of_the_mean_size": 128.0, "mean_absolute_difference_in_changes_between_members_as_percent_of_their_mean_size": 24.0}, "r²SCAN against HSE06": {"on_each_member's_sign": {"agree": 1, "disagree": 0, "too_close_to_tell": 1}, "on_each_pair's_order": {"agree": 1, "disagree": 0}, "mean_difference": -0.075, "mean_absolute_difference_as_percent_of_the_mean_size": 60.0, "mean_absolute_difference_in_changes_between_members_as_percent_of_their_mean_size": 28.0}}}, {"quantity": "the level 0/−1, in eV over the valence edge that each member names", "methods_and_checks": ["Plane-wave PAW DFT, with waves that fade out about a cutoff of 510 eV and end at 561, the one k-point (¼, ¼, ¼) and 0.01 eV of Gaussian smearing. The meta-GGA r²SCAN and the screened hybrid HSE06 each relaxed all the atoms, at a fixed lattice. Each cell is a periodic stack of 200 to 350 atoms or so, and a charge's images are corrected for in a model of layered dielectrics. Each charge has the lowest form that a search found near that site with the charge kept at the defect. Where a level lies outside the stack's gap, one of its charges is only metastable, and may lie several eV over a form that gives its carrier to the bands. A layer's band edges are calculated apart, in the same functional on a k-mesh, and lined up by the potential at its inner atoms. They are the bulk material's, and lack a thin layer's confinement, though a monolayer's are those of the lone sheet. A crystal's have r²SCAN's shift from spin–orbit coupling, which nothing else has, and a glass's lie in the tails of its bands. Against 10 measured levels of dangling bonds at Si and SiC under SiO₂, HSE06 was 0.58 eV off on average (28% of the gap). That failed our check, as it did no better between like cases than predicting no change. On Si its +1/0 levels were on average 0.31 eV too low (28%), and its 0/−1 levels 0.13 eV too high (12%). On SiC those of a C adatom over a second-layer C, which may not be the measured centre, were 2.01 eV too high (62%). Against 46 measured levels of main-group defects in bulk crystals, placed in the middle of such stacks' channels, HSE06 gave a value for 43, and was 0.13 eV off on average (7% of the gap). That missed our marks, but beat predicting no change between like cases. Against 24 measured levels of transition metals placed likewise, HSE06 was 0.18 eV off on average (13% of the gap). That passed our check. Against 7 measured valence offsets of heterojunctions, HSE06 was 0.12 eV off on average (23% of their size). That missed our marks, but beat predicting no change between like cases. HSE06's isotropic hyperfine couplings were a median of 22% from 9 measured ones. That missed our marks, but beat predicting no change between like cases."], "members": [{"member": "silicon's: a vacancy of Si, 2.1 Å into the Si₀.₇₅Ge₀.₂₅ from interface 1, the (001) interface of Si₀.₇₅Ge₀.₂₅ under Si (at Si102, which was bonded to four Si), from the valence edge of Si₀.₇₅Ge₀.₂₅", "note": "In r²SCAN charge +2 lies 0.21 eV lower, by its relaxation alone, once the defect has moved to a site nearby, which isn't counted here. In r²SCAN charge +1 lies 0.19 eV lower, by its relaxation alone, once the defect has moved to a site nearby, which isn't counted here. In r²SCAN charge 0 lies 0.60 eV lower, by its relaxation alone, once the defect has moved to a site nearby, which isn't counted here.", "HSE06": 0.54, "HISS": 0.69, "TASK": 0.43, "r²SCAN": 0.33}, {"member": "the alloy's: a vacancy of Si, 2.1 Å into the Si₀.₇₅Ge₀.₂₅ from interface 1, the (001) interface of Si₀.₇₅Ge₀.₂₅ under Si (at Si102, which was bonded to four Si), from the valence edge of Si₀.₇₅Ge₀.₂₅", "note": "In r²SCAN charge +2 lies 0.23 eV lower, by its relaxation alone, once the defect has moved to a site nearby, which isn't counted here. In r²SCAN charge +1 lies 0.22 eV lower, by its relaxation alone, once the defect has moved to a site nearby, which isn't counted here. In r²SCAN charge 0 lies 0.20 eV lower, by its relaxation alone, once the defect has moved to a site nearby, which isn't counted here. In r²SCAN charge −1 lies 0.59 eV lower, by its relaxation alone, once the defect has moved to a site nearby, which isn't counted here.", "HSE06": 0.48, "HISS": 0.62, "TASK": 0.4, "r²SCAN": 0.31}], "agreement": {"margin": 0.05, "HISS against HSE06": {"on_each_member's_sign": {"agree": 2, "disagree": 0}, "on_each_pair's_order": {"agree": 1, "disagree": 0}, "mean_difference": 0.145, "mean_absolute_difference_as_percent_of_the_mean_size": 28.4, "mean_absolute_difference_in_changes_between_members_as_percent_of_their_mean_size": 16.7}, "TASK against HSE06": {"on_each_member's_sign": {"agree": 2, "disagree": 0}, "on_each_pair's_order": {"agree": 0, "disagree": 0, "too_close_to_tell": 1}, "mean_difference": -0.095, "mean_absolute_difference_as_percent_of_the_mean_size": 18.6, "mean_absolute_difference_in_changes_between_members_as_percent_of_their_mean_size": 50.0}, "r²SCAN against HSE06": {"on_each_member's_sign": {"agree": 2, "disagree": 0}, "on_each_pair's_order": {"agree": 0, "disagree": 0, "too_close_to_tell": 1}, "mean_difference": -0.19, "mean_absolute_difference_as_percent_of_the_mean_size": 37.3, "mean_absolute_difference_in_changes_between_members_as_percent_of_their_mean_size": 66.7}}}, {"quantity": "the level −1/−2, in eV over the valence edge that each member names", "methods_and_checks": ["Plane-wave PAW DFT, with waves that fade out about a cutoff of 510 eV and end at 561, the one k-point (¼, ¼, ¼) and 0.01 eV of Gaussian smearing. The meta-GGA r²SCAN and the screened hybrid HSE06 each relaxed all the atoms, at a fixed lattice. Each cell is a periodic stack of 200 to 350 atoms or so, and a charge's images are corrected for in a model of layered dielectrics. Each charge has the lowest form that a search found near that site with the charge kept at the defect. Where a level lies outside the stack's gap, one of its charges is only metastable, and may lie several eV over a form that gives its carrier to the bands. A layer's band edges are calculated apart, in the same functional on a k-mesh, and lined up by the potential at its inner atoms. They are the bulk material's, and lack a thin layer's confinement, though a monolayer's are those of the lone sheet. A crystal's have r²SCAN's shift from spin–orbit coupling, which nothing else has, and a glass's lie in the tails of its bands. Against 10 measured levels of dangling bonds at Si and SiC under SiO₂, HSE06 was 0.58 eV off on average (28% of the gap). That failed our check, as it did no better between like cases than predicting no change. On Si its +1/0 levels were on average 0.31 eV too low (28%), and its 0/−1 levels 0.13 eV too high (12%). On SiC those of a C adatom over a second-layer C, which may not be the measured centre, were 2.01 eV too high (62%). Against 46 measured levels of main-group defects in bulk crystals, placed in the middle of such stacks' channels, HSE06 gave a value for 43, and was 0.13 eV off on average (7% of the gap). That missed our marks, but beat predicting no change between like cases. Against 24 measured levels of transition metals placed likewise, HSE06 was 0.18 eV off on average (13% of the gap). That passed our check. Against 7 measured valence offsets of heterojunctions, HSE06 was 0.12 eV off on average (23% of their size). That missed our marks, but beat predicting no change between like cases. HSE06's isotropic hyperfine couplings were a median of 22% from 9 measured ones. That missed our marks, but beat predicting no change between like cases."], "members": [{"member": "silicon's: a vacancy of Si, 2.1 Å into the Si₀.₇₅Ge₀.₂₅ from interface 1, the (001) interface of Si₀.₇₅Ge₀.₂₅ under Si (at Si102, which was bonded to four Si), from the valence edge of Si₀.₇₅Ge₀.₂₅", "note": "In r²SCAN charge +2 lies 0.21 eV lower, by its relaxation alone, once the defect has moved to a site nearby, which isn't counted here. In r²SCAN charge +1 lies 0.19 eV lower, by its relaxation alone, once the defect has moved to a site nearby, which isn't counted here. In r²SCAN charge 0 lies 0.60 eV lower, by its relaxation alone, once the defect has moved to a site nearby, which isn't counted here.", "HSE06": 0.63, "HISS": 0.95, "TASK": 0.42, "r²SCAN": 0.4}, {"member": "the alloy's: a vacancy of Si, 2.1 Å into the Si₀.₇₅Ge₀.₂₅ from interface 1, the (001) interface of Si₀.₇₅Ge₀.₂₅ under Si (at Si102, which was bonded to four Si), from the valence edge of Si₀.₇₅Ge₀.₂₅", "note": "In r²SCAN charge +2 lies 0.23 eV lower, by its relaxation alone, once the defect has moved to a site nearby, which isn't counted here. In r²SCAN charge +1 lies 0.22 eV lower, by its relaxation alone, once the defect has moved to a site nearby, which isn't counted here. In r²SCAN charge 0 lies 0.20 eV lower, by its relaxation alone, once the defect has moved to a site nearby, which isn't counted here. In r²SCAN charge −1 lies 0.59 eV lower, by its relaxation alone, once the defect has moved to a site nearby, which isn't counted here.", "HSE06": 0.6, "HISS": 0.93, "TASK": 0.44, "r²SCAN": 0.4}], "agreement": {"margin": 0.05, "HISS against HSE06": {"on_each_member's_sign": {"agree": 2, "disagree": 0}, "on_each_pair's_order": {"agree": 0, "disagree": 0, "too_close_to_tell": 1}, "mean_difference": 0.325, "mean_absolute_difference_as_percent_of_the_mean_size": 52.8, "mean_absolute_difference_in_changes_between_members_as_percent_of_their_mean_size": null}, "TASK against HSE06": {"on_each_member's_sign": {"agree": 2, "disagree": 0}, "on_each_pair's_order": {"agree": 0, "disagree": 0, "too_close_to_tell": 1}, "mean_difference": -0.185, "mean_absolute_difference_as_percent_of_the_mean_size": 30.1, "mean_absolute_difference_in_changes_between_members_as_percent_of_their_mean_size": null}, "r²SCAN against HSE06": {"on_each_member's_sign": {"agree": 2, "disagree": 0}, "on_each_pair's_order": {"agree": 0, "disagree": 0, "too_close_to_tell": 1}, "mean_difference": -0.215, "mean_absolute_difference_as_percent_of_the_mean_size": 35.0, "mean_absolute_difference_in_changes_between_members_as_percent_of_their_mean_size": null}}}, {"quantity": "the formation energy of charge +2, in eV, with atoms exchanged with their elements and the Fermi level at the valence edge that each member names", "methods_and_checks": ["Plane-wave PAW DFT, with waves that fade out about a cutoff of 510 eV and end at 561, the one k-point (¼, ¼, ¼) and 0.01 eV of Gaussian smearing. The meta-GGA r²SCAN and the screened hybrid HSE06 each relaxed all the atoms, at a fixed lattice. Each cell is a periodic stack of 200 to 350 atoms or so, and a charge's images are corrected for in a model of layered dielectrics. Each charge has the lowest form that a search found near that site with the charge kept at the defect. Where a level lies outside the stack's gap, one of its charges is only metastable, and may lie several eV over a form that gives its carrier to the bands. A layer's band edges are calculated apart, in the same functional on a k-mesh, and lined up by the potential at its inner atoms. They are the bulk material's, and lack a thin layer's confinement, though a monolayer's are those of the lone sheet. A crystal's have r²SCAN's shift from spin–orbit coupling, which nothing else has, and a glass's lie in the tails of its bands. Against 10 measured levels of dangling bonds at Si and SiC under SiO₂, HSE06 was 0.58 eV off on average (28% of the gap). That failed our check, as it did no better between like cases than predicting no change. On Si its +1/0 levels were on average 0.31 eV too low (28%), and its 0/−1 levels 0.13 eV too high (12%). On SiC those of a C adatom over a second-layer C, which may not be the measured centre, were 2.01 eV too high (62%). Against 46 measured levels of main-group defects in bulk crystals, placed in the middle of such stacks' channels, HSE06 gave a value for 43, and was 0.13 eV off on average (7% of the gap). That missed our marks, but beat predicting no change between like cases. Against 24 measured levels of transition metals placed likewise, HSE06 was 0.18 eV off on average (13% of the gap). That passed our check. Against 7 measured valence offsets of heterojunctions, HSE06 was 0.12 eV off on average (23% of their size). That missed our marks, but beat predicting no change between like cases. HSE06's isotropic hyperfine couplings were a median of 22% from 9 measured ones. That missed our marks, but beat predicting no change between like cases."], "members": [{"member": "silicon's: a vacancy of Si, 2.1 Å into the Si₀.₇₅Ge₀.₂₅ from interface 1, the (001) interface of Si₀.₇₅Ge₀.₂₅ under Si (at Si102, which was bonded to four Si), from the valence edge of Si₀.₇₅Ge₀.₂₅", "note": "In r²SCAN charge +2 lies 0.21 eV lower, by its relaxation alone, once the defect has moved to a site nearby, which isn't counted here. In r²SCAN charge +1 lies 0.19 eV lower, by its relaxation alone, once the defect has moved to a site nearby, which isn't counted here. In r²SCAN charge 0 lies 0.60 eV lower, by its relaxation alone, once the defect has moved to a site nearby, which isn't counted here.", "HSE06": 4.41, "HISS": 4.69, "r²SCAN": 4.32}, {"member": "the alloy's: a vacancy of Si, 2.1 Å into the Si₀.₇₅Ge₀.₂₅ from interface 1, the (001) interface of Si₀.₇₅Ge₀.₂₅ under Si (at Si102, which was bonded to four Si), from the valence edge of Si₀.₇₅Ge₀.₂₅", "note": "In r²SCAN charge +2 lies 0.23 eV lower, by its relaxation alone, once the defect has moved to a site nearby, which isn't counted here. In r²SCAN charge +1 lies 0.22 eV lower, by its relaxation alone, once the defect has moved to a site nearby, which isn't counted here. In r²SCAN charge 0 lies 0.20 eV lower, by its relaxation alone, once the defect has moved to a site nearby, which isn't counted here. In r²SCAN charge −1 lies 0.59 eV lower, by its relaxation alone, once the defect has moved to a site nearby, which isn't counted here.", "HSE06": 4.39, "HISS": 4.62, "r²SCAN": 4.34}], "agreement": {"margin": 0.05, "all methods": {"on_each_member's_sign": {"agree": 2, "disagree": 0}, "on_each_pair's_order": {"agree": 0, "disagree": 0, "too_close_to_tell": 1}}, "HISS against HSE06": {"on_each_member's_sign": {"agree": 2, "disagree": 0}, "on_each_pair's_order": {"agree": 0, "disagree": 0, "too_close_to_tell": 1}, "mean_difference": 0.255, "mean_absolute_difference_as_percent_of_the_mean_size": 5.8, "mean_absolute_difference_in_changes_between_members_as_percent_of_their_mean_size": null}, "r²SCAN against HSE06": {"on_each_member's_sign": {"agree": 2, "disagree": 0}, "on_each_pair's_order": {"agree": 0, "disagree": 0, "too_close_to_tell": 1}, "mean_difference": -0.07, "mean_absolute_difference_as_percent_of_the_mean_size": 1.6, "mean_absolute_difference_in_changes_between_members_as_percent_of_their_mean_size": null}}}, {"quantity": "the formation energy of charge +1, in eV, with atoms exchanged with their elements and the Fermi level at the valence edge that each member names", "methods_and_checks": ["Plane-wave PAW DFT, with waves that fade out about a cutoff of 510 eV and end at 561, the one k-point (¼, ¼, ¼) and 0.01 eV of Gaussian smearing. The meta-GGA r²SCAN and the screened hybrid HSE06 each relaxed all the atoms, at a fixed lattice. Each cell is a periodic stack of 200 to 350 atoms or so, and a charge's images are corrected for in a model of layered dielectrics. Each charge has the lowest form that a search found near that site with the charge kept at the defect. Where a level lies outside the stack's gap, one of its charges is only metastable, and may lie several eV over a form that gives its carrier to the bands. A layer's band edges are calculated apart, in the same functional on a k-mesh, and lined up by the potential at its inner atoms. They are the bulk material's, and lack a thin layer's confinement, though a monolayer's are those of the lone sheet. A crystal's have r²SCAN's shift from spin–orbit coupling, which nothing else has, and a glass's lie in the tails of its bands. Against 10 measured levels of dangling bonds at Si and SiC under SiO₂, HSE06 was 0.58 eV off on average (28% of the gap). That failed our check, as it did no better between like cases than predicting no change. On Si its +1/0 levels were on average 0.31 eV too low (28%), and its 0/−1 levels 0.13 eV too high (12%). On SiC those of a C adatom over a second-layer C, which may not be the measured centre, were 2.01 eV too high (62%). Against 46 measured levels of main-group defects in bulk crystals, placed in the middle of such stacks' channels, HSE06 gave a value for 43, and was 0.13 eV off on average (7% of the gap). That missed our marks, but beat predicting no change between like cases. Against 24 measured levels of transition metals placed likewise, HSE06 was 0.18 eV off on average (13% of the gap). That passed our check. Against 7 measured valence offsets of heterojunctions, HSE06 was 0.12 eV off on average (23% of their size). That missed our marks, but beat predicting no change between like cases. HSE06's isotropic hyperfine couplings were a median of 22% from 9 measured ones. That missed our marks, but beat predicting no change between like cases."], "members": [{"member": "silicon's: a vacancy of Si, 2.1 Å into the Si₀.₇₅Ge₀.₂₅ from interface 1, the (001) interface of Si₀.₇₅Ge₀.₂₅ under Si (at Si102, which was bonded to four Si), from the valence edge of Si₀.₇₅Ge₀.₂₅", "note": "In r²SCAN charge +2 lies 0.21 eV lower, by its relaxation alone, once the defect has moved to a site nearby, which isn't counted here. In r²SCAN charge +1 lies 0.19 eV lower, by its relaxation alone, once the defect has moved to a site nearby, which isn't counted here. In r²SCAN charge 0 lies 0.60 eV lower, by its relaxation alone, once the defect has moved to a site nearby, which isn't counted here.", "HSE06": 4.17, "HISS": 4.54, "r²SCAN": 4.03}, {"member": "the alloy's: a vacancy of Si, 2.1 Å into the Si₀.₇₅Ge₀.₂₅ from interface 1, the (001) interface of Si₀.₇₅Ge₀.₂₅ under Si (at Si102, which was bonded to four Si), from the valence edge of Si₀.₇₅Ge₀.₂₅", "note": "In r²SCAN charge +2 lies 0.23 eV lower, by its relaxation alone, once the defect has moved to a site nearby, which isn't counted here. In r²SCAN charge +1 lies 0.22 eV lower, by its relaxation alone, once the defect has moved to a site nearby, which isn't counted here. In r²SCAN charge 0 lies 0.20 eV lower, by its relaxation alone, once the defect has moved to a site nearby, which isn't counted here. In r²SCAN charge −1 lies 0.59 eV lower, by its relaxation alone, once the defect has moved to a site nearby, which isn't counted here.", "HSE06": 4.27, "HISS": 4.59, "r²SCAN": 4.13}], "agreement": {"margin": 0.05, "all methods": {"on_each_member's_sign": {"agree": 2, "disagree": 0}, "on_each_pair's_order": {"agree": 0, "disagree": 0, "too_close_to_tell": 1}}, "HISS against HSE06": {"on_each_member's_sign": {"agree": 2, "disagree": 0}, "on_each_pair's_order": {"agree": 0, "disagree": 0, "too_close_to_tell": 1}, "mean_difference": 0.345, "mean_absolute_difference_as_percent_of_the_mean_size": 8.2, "mean_absolute_difference_in_changes_between_members_as_percent_of_their_mean_size": 50.0}, "r²SCAN against HSE06": {"on_each_member's_sign": {"agree": 2, "disagree": 0}, "on_each_pair's_order": {"agree": 1, "disagree": 0}, "mean_difference": -0.14, "mean_absolute_difference_as_percent_of_the_mean_size": 3.3, "mean_absolute_difference_in_changes_between_members_as_percent_of_their_mean_size": 0.0}}}, {"quantity": "the formation energy of charge 0, in eV, with atoms exchanged with their elements", "methods_and_checks": ["Plane-wave PAW DFT, with waves that fade out about a cutoff of 510 eV and end at 561, the one k-point (¼, ¼, ¼) and 0.01 eV of Gaussian smearing. The meta-GGA r²SCAN and the screened hybrid HSE06 each relaxed all the atoms, at a fixed lattice. Each cell is a periodic stack of 200 to 350 atoms or so, and a charge's images are corrected for in a model of layered dielectrics. Each charge has the lowest form that a search found near that site with the charge kept at the defect. Where a level lies outside the stack's gap, one of its charges is only metastable, and may lie several eV over a form that gives its carrier to the bands. A layer's band edges are calculated apart, in the same functional on a k-mesh, and lined up by the potential at its inner atoms. They are the bulk material's, and lack a thin layer's confinement, though a monolayer's are those of the lone sheet. A crystal's have r²SCAN's shift from spin–orbit coupling, which nothing else has, and a glass's lie in the tails of its bands. Against 10 measured levels of dangling bonds at Si and SiC under SiO₂, HSE06 was 0.58 eV off on average (28% of the gap). That failed our check, as it did no better between like cases than predicting no change. On Si its +1/0 levels were on average 0.31 eV too low (28%), and its 0/−1 levels 0.13 eV too high (12%). On SiC those of a C adatom over a second-layer C, which may not be the measured centre, were 2.01 eV too high (62%). Against 46 measured levels of main-group defects in bulk crystals, placed in the middle of such stacks' channels, HSE06 gave a value for 43, and was 0.13 eV off on average (7% of the gap). That missed our marks, but beat predicting no change between like cases. Against 24 measured levels of transition metals placed likewise, HSE06 was 0.18 eV off on average (13% of the gap). That passed our check. Against 7 measured valence offsets of heterojunctions, HSE06 was 0.12 eV off on average (23% of their size). That missed our marks, but beat predicting no change between like cases. HSE06's isotropic hyperfine couplings were a median of 22% from 9 measured ones. That missed our marks, but beat predicting no change between like cases."], "members": [{"member": "silicon's: a vacancy of Si, 2.1 Å into the Si₀.₇₅Ge₀.₂₅ from interface 1, the (001) interface of Si₀.₇₅Ge₀.₂₅ under Si (at Si102, which was bonded to four Si), from the valence edge of Si₀.₇₅Ge₀.₂₅", "note": "In r²SCAN charge +2 lies 0.21 eV lower, by its relaxation alone, once the defect has moved to a site nearby, which isn't counted here. In r²SCAN charge +1 lies 0.19 eV lower, by its relaxation alone, once the defect has moved to a site nearby, which isn't counted here. In r²SCAN charge 0 lies 0.60 eV lower, by its relaxation alone, once the defect has moved to a site nearby, which isn't counted here.", "HSE06": 3.96, "HISS": 4.58, "r²SCAN": 3.78}, {"member": "the alloy's: a vacancy of Si, 2.1 Å into the Si₀.₇₅Ge₀.₂₅ from interface 1, the (001) interface of Si₀.₇₅Ge₀.₂₅ under Si (at Si102, which was bonded to four Si), from the valence edge of Si₀.₇₅Ge₀.₂₅", "note": "In r²SCAN charge +2 lies 0.23 eV lower, by its relaxation alone, once the defect has moved to a site nearby, which isn't counted here. In r²SCAN charge +1 lies 0.22 eV lower, by its relaxation alone, once the defect has moved to a site nearby, which isn't counted here. In r²SCAN charge 0 lies 0.20 eV lower, by its relaxation alone, once the defect has moved to a site nearby, which isn't counted here. In r²SCAN charge −1 lies 0.59 eV lower, by its relaxation alone, once the defect has moved to a site nearby, which isn't counted here.", "HSE06": 4.31, "HISS": 4.92, "r²SCAN": 4.06}], "agreement": {"margin": 0.05, "all methods": {"on_each_member's_sign": {"agree": 2, "disagree": 0}, "on_each_pair's_order": {"agree": 1, "disagree": 0}}, "HISS against HSE06": {"on_each_member's_sign": {"agree": 2, "disagree": 0}, "on_each_pair's_order": {"agree": 1, "disagree": 0}, "mean_difference": 0.615, "mean_absolute_difference_as_percent_of_the_mean_size": 14.9, "mean_absolute_difference_in_changes_between_members_as_percent_of_their_mean_size": 2.9}, "r²SCAN against HSE06": {"on_each_member's_sign": {"agree": 2, "disagree": 0}, "on_each_pair's_order": {"agree": 1, "disagree": 0}, "mean_difference": -0.215, "mean_absolute_difference_as_percent_of_the_mean_size": 5.2, "mean_absolute_difference_in_changes_between_members_as_percent_of_their_mean_size": 20.0}}}, {"quantity": "the formation energy of charge −1, in eV, with atoms exchanged with their elements and the Fermi level at the valence edge that each member names", "methods_and_checks": ["Plane-wave PAW DFT, with waves that fade out about a cutoff of 510 eV and end at 561, the one k-point (¼, ¼, ¼) and 0.01 eV of Gaussian smearing. The meta-GGA r²SCAN and the screened hybrid HSE06 each relaxed all the atoms, at a fixed lattice. Each cell is a periodic stack of 200 to 350 atoms or so, and a charge's images are corrected for in a model of layered dielectrics. Each charge has the lowest form that a search found near that site with the charge kept at the defect. Where a level lies outside the stack's gap, one of its charges is only metastable, and may lie several eV over a form that gives its carrier to the bands. A layer's band edges are calculated apart, in the same functional on a k-mesh, and lined up by the potential at its inner atoms. They are the bulk material's, and lack a thin layer's confinement, though a monolayer's are those of the lone sheet. A crystal's have r²SCAN's shift from spin–orbit coupling, which nothing else has, and a glass's lie in the tails of its bands. Against 10 measured levels of dangling bonds at Si and SiC under SiO₂, HSE06 was 0.58 eV off on average (28% of the gap). That failed our check, as it did no better between like cases than predicting no change. On Si its +1/0 levels were on average 0.31 eV too low (28%), and its 0/−1 levels 0.13 eV too high (12%). On SiC those of a C adatom over a second-layer C, which may not be the measured centre, were 2.01 eV too high (62%). Against 46 measured levels of main-group defects in bulk crystals, placed in the middle of such stacks' channels, HSE06 gave a value for 43, and was 0.13 eV off on average (7% of the gap). That missed our marks, but beat predicting no change between like cases. Against 24 measured levels of transition metals placed likewise, HSE06 was 0.18 eV off on average (13% of the gap). That passed our check. Against 7 measured valence offsets of heterojunctions, HSE06 was 0.12 eV off on average (23% of their size). That missed our marks, but beat predicting no change between like cases. HSE06's isotropic hyperfine couplings were a median of 22% from 9 measured ones. That missed our marks, but beat predicting no change between like cases."], "members": [{"member": "silicon's: a vacancy of Si, 2.1 Å into the Si₀.₇₅Ge₀.₂₅ from interface 1, the (001) interface of Si₀.₇₅Ge₀.₂₅ under Si (at Si102, which was bonded to four Si), from the valence edge of Si₀.₇₅Ge₀.₂₅", "note": "In r²SCAN charge +2 lies 0.21 eV lower, by its relaxation alone, once the defect has moved to a site nearby, which isn't counted here. In r²SCAN charge +1 lies 0.19 eV lower, by its relaxation alone, once the defect has moved to a site nearby, which isn't counted here. In r²SCAN charge 0 lies 0.60 eV lower, by its relaxation alone, once the defect has moved to a site nearby, which isn't counted here.", "HSE06": 4.5, "HISS": 5.27, "r²SCAN": 4.11}, {"member": "the alloy's: a vacancy of Si, 2.1 Å into the Si₀.₇₅Ge₀.₂₅ from interface 1, the (001) interface of Si₀.₇₅Ge₀.₂₅ under Si (at Si102, which was bonded to four Si), from the valence edge of Si₀.₇₅Ge₀.₂₅", "note": "In r²SCAN charge +2 lies 0.23 eV lower, by its relaxation alone, once the defect has moved to a site nearby, which isn't counted here. In r²SCAN charge +1 lies 0.22 eV lower, by its relaxation alone, once the defect has moved to a site nearby, which isn't counted here. In r²SCAN charge 0 lies 0.20 eV lower, by its relaxation alone, once the defect has moved to a site nearby, which isn't counted here. In r²SCAN charge −1 lies 0.59 eV lower, by its relaxation alone, once the defect has moved to a site nearby, which isn't counted here.", "HSE06": 4.78, "HISS": 5.53, "r²SCAN": 4.37}], "agreement": {"margin": 0.05, "all methods": {"on_each_member's_sign": {"agree": 2, "disagree": 0}, "on_each_pair's_order": {"agree": 1, "disagree": 0}}, "HISS against HSE06": {"on_each_member's_sign": {"agree": 2, "disagree": 0}, "on_each_pair's_order": {"agree": 1, "disagree": 0}, "mean_difference": 0.76, "mean_absolute_difference_as_percent_of_the_mean_size": 16.4, "mean_absolute_difference_in_changes_between_members_as_percent_of_their_mean_size": 7.1}, "r²SCAN against HSE06": {"on_each_member's_sign": {"agree": 2, "disagree": 0}, "on_each_pair's_order": {"agree": 1, "disagree": 0}, "mean_difference": -0.4, "mean_absolute_difference_as_percent_of_the_mean_size": 8.6, "mean_absolute_difference_in_changes_between_members_as_percent_of_their_mean_size": 7.1}}}, {"quantity": "the formation energy of charge −2, in eV, with atoms exchanged with their elements and the Fermi level at the valence edge that each member names", "methods_and_checks": ["Plane-wave PAW DFT, with waves that fade out about a cutoff of 510 eV and end at 561, the one k-point (¼, ¼, ¼) and 0.01 eV of Gaussian smearing. The meta-GGA r²SCAN and the screened hybrid HSE06 each relaxed all the atoms, at a fixed lattice. Each cell is a periodic stack of 200 to 350 atoms or so, and a charge's images are corrected for in a model of layered dielectrics. Each charge has the lowest form that a search found near that site with the charge kept at the defect. Where a level lies outside the stack's gap, one of its charges is only metastable, and may lie several eV over a form that gives its carrier to the bands. A layer's band edges are calculated apart, in the same functional on a k-mesh, and lined up by the potential at its inner atoms. They are the bulk material's, and lack a thin layer's confinement, though a monolayer's are those of the lone sheet. A crystal's have r²SCAN's shift from spin–orbit coupling, which nothing else has, and a glass's lie in the tails of its bands. Against 10 measured levels of dangling bonds at Si and SiC under SiO₂, HSE06 was 0.58 eV off on average (28% of the gap). That failed our check, as it did no better between like cases than predicting no change. On Si its +1/0 levels were on average 0.31 eV too low (28%), and its 0/−1 levels 0.13 eV too high (12%). On SiC those of a C adatom over a second-layer C, which may not be the measured centre, were 2.01 eV too high (62%). Against 46 measured levels of main-group defects in bulk crystals, placed in the middle of such stacks' channels, HSE06 gave a value for 43, and was 0.13 eV off on average (7% of the gap). That missed our marks, but beat predicting no change between like cases. Against 24 measured levels of transition metals placed likewise, HSE06 was 0.18 eV off on average (13% of the gap). That passed our check. Against 7 measured valence offsets of heterojunctions, HSE06 was 0.12 eV off on average (23% of their size). That missed our marks, but beat predicting no change between like cases. HSE06's isotropic hyperfine couplings were a median of 22% from 9 measured ones. That missed our marks, but beat predicting no change between like cases."], "members": [{"member": "silicon's: a vacancy of Si, 2.1 Å into the Si₀.₇₅Ge₀.₂₅ from interface 1, the (001) interface of Si₀.₇₅Ge₀.₂₅ under Si (at Si102, which was bonded to four Si), from the valence edge of Si₀.₇₅Ge₀.₂₅", "note": "In r²SCAN charge +2 lies 0.21 eV lower, by its relaxation alone, once the defect has moved to a site nearby, which isn't counted here. In r²SCAN charge +1 lies 0.19 eV lower, by its relaxation alone, once the defect has moved to a site nearby, which isn't counted here. In r²SCAN charge 0 lies 0.60 eV lower, by its relaxation alone, once the defect has moved to a site nearby, which isn't counted here.", "HSE06": 5.13, "HISS": 6.22, "r²SCAN": 4.51}, {"member": "the alloy's: a vacancy of Si, 2.1 Å into the Si₀.₇₅Ge₀.₂₅ from interface 1, the (001) interface of Si₀.₇₅Ge₀.₂₅ under Si (at Si102, which was bonded to four Si), from the valence edge of Si₀.₇₅Ge₀.₂₅", "note": "In r²SCAN charge +2 lies 0.23 eV lower, by its relaxation alone, once the defect has moved to a site nearby, which isn't counted here. In r²SCAN charge +1 lies 0.22 eV lower, by its relaxation alone, once the defect has moved to a site nearby, which isn't counted here. In r²SCAN charge 0 lies 0.20 eV lower, by its relaxation alone, once the defect has moved to a site nearby, which isn't counted here. In r²SCAN charge −1 lies 0.59 eV lower, by its relaxation alone, once the defect has moved to a site nearby, which isn't counted here.", "HSE06": 5.39, "HISS": 6.47, "r²SCAN": 4.77}], "agreement": {"margin": 0.05, "all methods": {"on_each_member's_sign": {"agree": 2, "disagree": 0}, "on_each_pair's_order": {"agree": 1, "disagree": 0}}, "HISS against HSE06": {"on_each_member's_sign": {"agree": 2, "disagree": 0}, "on_each_pair's_order": {"agree": 1, "disagree": 0}, "mean_difference": 1.08, "mean_absolute_difference_as_percent_of_the_mean_size": 20.6, "mean_absolute_difference_in_changes_between_members_as_percent_of_their_mean_size": 3.8}, "r²SCAN against HSE06": {"on_each_member's_sign": {"agree": 2, "disagree": 0}, "on_each_pair's_order": {"agree": 1, "disagree": 0}, "mean_difference": -0.62, "mean_absolute_difference_as_percent_of_the_mean_size": 11.8, "mean_absolute_difference_in_changes_between_members_as_percent_of_their_mean_size": 0.0}}}]}